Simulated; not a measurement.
{"formula": "Na2CuFeF7", "space_group": "Cc", "property": "refractive index and optical absorption", "method": {"name": "r²SCAN+U by independent particles, moved to HSE06's gap, without excitons, local fields, phonons or spin–orbit coupling", "program": "dft", "known_error": "We have no test on magnets, and in our tests on 54 other crystals with direct gaps over 1.2 eV, it missed the refractive index measured below the gap by 3% on average."}, "notes": ["The onsets share the error of HSE06's gap. In our tests on 44 magnetic insulators of 3d metals, HSE06 missed the measured gap, mostly an edge of absorption, by 0.7 eV on average, and was usually too wide.", "The remaining notes are on the crystal's structure and ground state.", "r²SCAN+U can choose the wrong magnetic order, or give one to a crystal that really has none."], "caution": "Some of these results are doubtful; see the notes after them.", "structure": {"cell": {"a": 12.382, "b": 7.346, "c": 12.874, "beta": 109.76}, "sites": [["Na", "4a", 0, 0.0309, 0], ["Na", "4a", 0.0038, 0.2259, 0.7462], ["Na", "4a", 0.2535, 0.0371, 0.2476], ["Na", "4a", 0.2535, 0.4614, 0.7591], ["Cu", "4a", 0.0038, 0.4988, 0.5062], ["Cu", "4a", 0.2539, 0.2489, 0.5061], ["Fe", "4a", 0.0043, 0.2449, 0.2567], ["Fe", "4a", 0.2539, 0.2509, 0.0038], ["F", "4a", 0.0502, 0.0548, 0.1758], ["F", "4a", 0.0587, 0.441, 0.1874], ["F", "4a", 0.0922, 0.3158, 0.9671], ["F", "4a", 0.1289, 0.3332, 0.5505], ["F", "4a", 0.1636, 0.2319, 0.3548], ["F", "4a", 0.2056, 0.0196, 0.0421], ["F", "4a", 0.2111, 0.1951, 0.8459], ["F", "4a", 0.295, 0.3052, 0.1619], ["F", "4a", 0.3008, 0.4823, 0.9648], ["F", "4a", 0.3447, 0.2634, 0.6569], ["F", "4a", 0.3828, 0.1741, 0.4628], ["F", "4a", 0.4168, 0.1879, 0.0455], ["F", "4a", 0.4471, 0.0672, 0.8284], ["F", "4a", 0.4576, 0.4538, 0.8306]], "relaxed_in": "r²SCAN+U (U = 2.5 eV on Fe)", "starting_structure": "a measured one from the Crystallography Open Database"}, "values": {"refractive_index_at_long_wavelengths": 1.46, "electronic_permittivity": 2.14, "refractive_index_at_589_nm": 1.48, "refractive_index_at_589_nm_by_polarisation": {"nearly perpendicular to the ab plane": 1.46, "along b": 1.48, "at 7° from a": 1.49}, "birefringence_at_long_wavelengths": 0.028, "birefringence_at_589_nm": 0.032, "abbe_number": 42, "onset_of_direct_absorption_at_1_per_μm_eV": 4.04, "onset_above_band_gap_eV": 0.0, "onset_of_direct_absorption_at_10_per_μm_eV": 4.82, "direct_absorption_at_589_nm_per_μm": 0, "efficiency_of_an_ideal_solar_cell_0.5_μm_thick_by_direct_absorption_percent": 0.0}, "ground_state": {"method": "r²SCAN+U", "program": "dft", "energy_above_hull_meV_per_atom": 9, "magnetic_order": "antiferromagnetic"}, "notes_on_the_results": {"notes": ["Every transition is moved up by 2.97 eV, which makes the least direct gap 4.04 eV, as in HSE06. That is also its band gap.", "The transition across r²SCAN+U's least direct gap is forbidden or nearly so: its Kane energy 2|p|²/m is under 0.01 eV. No transition at that point up to 3.0 eV higher has a mean Kane energy of 1 eV.", "Some polarisation reaches 1 per μm at 4.04 eV, and each has done so by 4.23 eV. But they don't all reach it at once until 4.60 eV.", "Up to 11 eV, the mean ε₂, smoothed by 0.1 eV, has 5 peaks, of which the lowest in energy and the most prominent are 0.61 at 4.9 eV, 0.61 at 6.1 eV, 1.4 at 8.2 eV and 1.2 at 10.1 eV.", "The shift exceeds the gap that it corrects, so the strength of the absorption near the edge is uncertain. Where that absorption is strong, the index is uncertain too, even at long wavelengths. In a magnet one shift for all transitions is crude, and those within an ion's own shell, which colour many such crystals, are missing.", "The remaining notes are on the crystal's structure and ground state.", "The crystal's relaxation began in space group C2/c with 44 atoms in the primitive cell, and didn't keep that symmetry.", "The crystal has moments on Cu, which has no U, and in our tests on such compounds the gap in r²SCAN+U was typically a third of HSE06's."]}, "run_times": {"this_property": ["HSE06 single point with band energies (88 atoms, 9 k-points, bands at 1 k-point, spin-polarised): 3.5 min on 32 vCPUs (AMD EPYC).", "r²SCAN+U single point with independent-particle optics (88 atoms, 36 k-points, 18-point k-mesh for the optics, 691 bands, k·p interpolation between the k-points, spin-polarised): 8.0 min on 16 vCPUs (AMD EPYC).", "r²SCAN+U single point with independent-particle optics (88 atoms, 36 k-points, 1 k-point for the optics, 149 empty bands, spin-polarised): 14 min on 16 vCPUs (AMD EPYC).", "Together these used 7.8 vCPU-hours."]}}